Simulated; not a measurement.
{"formula": "V2CrRu", "space_group": "P4/mmm", "property": "relaxed structure and formation energy", "method": {"name": "r²SCAN", "program": "dft", "known_error": "On magnetic metals in our tests, it missed measured formation enthalpies by 0.08 eV per atom and volumes by 2% on average. Its competing phases and elements may have used any of our builds. Put on one zero, their energies agreed within 0.13 meV per atom in nine of ten, but about one magnetic run in fifty ended in another state."}, "notes": ["A learned potential took the relaxation's first steps, and DFT finished it. No distortion of lower symmetry was looked for, except any that an order of spins or orbitals brings, so the crystal may be unstable against one.", "The hull is built from a list of measured and predicted phases of these elements, in the same method. Most of those were relaxed by a learned potential and then loosely by DFT, which in a few left the potential's cell as it was.", "In our tests the cohesive energies of 22 transition metals missed by 0.4 eV per atom on average, and a compound carries its elements' errors in proportion.", "The states at the Fermi level are averaged over about 0.1 eV.", "The formation energy is relative to bcc V, antiferromagnetic bcc Cr and hcp Ru.", "r²SCAN puts the magnetic metals Cr, Fe and Co too low in energy beside many of their compounds, so one that has been made can seem unstable, most of all where that element is among its competing phases. In our tests, the formation energies of CoSb, Co₂P, Zr₂Co, HfCo₂, FeGe, FeSi and Cr₃Si lay about 0.1 to 0.2 eV per atom above measured ones, but those of Pt's alloys with Cr or Fe (CrPt₃, FePt, FePt₃ and Fe₃Pt) lay about as far below.", "r²SCAN can give a metal moments that are too large, or that the real one lacks, and can choose the wrong order."], "values": {"formation_energy_eV_per_atom": -0.262, "energy_above_hull_meV_per_atom": 19, "cohesive_energy_eV_per_atom": 5.04, "band_gap_eV": 0.0, "states_at_fermi_level_per_eV_per_atom": 0.52, "unenhanced_sommerfeld_coefficient_mJ_per_K2_per_mol_of_atoms": 1.23, "density_g_per_cm3": 8.07, "volume_Å3_per_atom": 13.11, "magnetic_order": "ferrimagnetic", "kind_of_order_is_decided_in_this_method": true, "net_moment_μB_per_formula_unit": 0.03, "dimensions_of_bonding": 3, "is_polar": false, "nearest_neighbours_Å": {"V–Cr": 2.57, "V–Ru": 2.57}, "neighbours": {"V": "4 Cr at 2.57 Å, 4 Ru at 2.57 Å and 6 V at 2.97 Å", "Cr": "8 V at 2.57 Å, 2 Cr at 2.97 Å and 4 Ru at 2.97 Å", "Ru": "8 V at 2.57 Å, 2 Ru at 2.97 Å and 4 Cr at 2.97 Å"}, "lowest_mixture_of_other_formulas": [{"formula": "V2Ru", "space_group": "I4/mmm", "share_of_atoms": 0.75, "formation_energy_eV_per_atom": -0.374, "structure_is_from": "OQMD"}, {"formula": "Cr", "share_of_atoms": 0.25}], "energy_above_that_mixture_meV_per_atom": 19}, "structure": {"cell": {"a": 4.203, "c": 2.969}, "sites": [["V", "2e", 0, 0.5, 0.5], ["Cr", "1a", 0, 0, 0], ["Ru", "1c", 0.5, 0.5, 0]], "relaxed_in": "r²SCAN", "before_relaxation": {"source": "a calculated one from the Open Quantum Materials Database", "space_group": "P4/mmm", "cell": {"a": 4.169, "c": 2.948}, "sites": [["V", "2e", 0, 0.5, 0.5], ["Cr", "1a", 0, 0, 0], ["Ru", "1c", 0.5, 0.5, 0]]}}, "notes_on_the_results": {"notes": ["Another structure of this formula, one from OQMD in space group P4/mmm too, lies 1 meV per atom above the crystal, which counts as a tie, and its volume is about 2% smaller."]}, "run_times": {"relaxation_and_ground_state": ["The learned potential PET-OMat, first guess at the structure, which DFT may not use (4 atoms): 14 s on 4 vCPUs (AMD EPYC).", "r²SCAN single point, 3 runs (4 atoms, spin-polarised): from 12 s (160 k-points) to 30 s (512 k-points, light settings) on 4 vCPUs (Intel Xeon), summing to 68 s.", "r²SCAN relaxation (4 atoms, 784 k-points, spin-polarised, 7 steps): 20 s on 4 vCPUs (Intel Xeon).", "r²SCAN relaxation (4 atoms, 3,872 k-points, spin-polarised, 5 steps): 14 s on 16 vCPUs (Intel Xeon).", "r²SCAN single point, 16 runs (light settings): from 7 s (4 atoms, 588 k-points) to 66 s (8 atoms, 252 k-points, spin-polarised) on 4 vCPUs (Intel Xeon), summing to 6.2 min.", "r²SCAN single point with band energies (4 atoms, 3,872 k-points, bands at 354 k-points, spin-polarised): 15 s on 16 vCPUs (Intel Xeon).", "Together these used 39 vCPU-minutes."]}}